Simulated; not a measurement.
{"formula": "Ba2HgSb2", "space_group": "Cmc2_1", "property": "relaxed structure and formation energy", "method": {"name": "r²SCAN+rVV10", "program": "our DFT code"}, "notes": ["A learned potential took the relaxation's first steps, and DFT finished it. No distortion of lower symmetry was looked for, except any that an order of spins or orbitals brings, so the crystal may be unstable against one.", "The values with spin–orbit coupling rest on a further run, with no atom moved. All the others leave it out. In our tests on six compounds, our DFT code and VASP differed by 0.01 eV per atom on average in the coupling's effect on the formation energy.", "The hull is built from a list of measured and predicted phases of these elements, in the same method. Most of those were relaxed by a learned potential and then loosely by DFT, which in a few left the potential's cell as it was.", "A label such as Ba1 counts that element's sites, in the structure's order.", "The formation energy is relative to bcc Ba, solid Hg and rhombohedral Sb.", "Its two gaps alone don't show whether spin–orbit coupling has inverted the bands.", "With spin–orbit coupling a gap in r²SCAN+rVV10 is usually too narrow, unless the bands are inverted, so it needn't be nearer the real one than the gap without."], "caution": "Some of these results are doubtful; see the notes after them.", "values": {"formation_energy_eV_per_atom": -1.019, "energy_above_hull_meV_per_atom": 23, "cohesive_energy_eV_per_atom": 3.18, "band_gap_eV": 0.29, "gap_is_direct": true, "least_direct_gap_eV": 0.29, "density_g_per_cm3": 6.38, "volume_Å3_per_atom": 37.43, "magnetic_order": "none", "formation_energy_with_spin_orbit_eV_per_atom": -1.034, "band_gap_with_spin_orbit_eV": 0.18, "least_direct_gap_with_spin_orbit_eV": 0.18, "dimensions_of_bonding": 3, "is_polar": true, "nearest_neighbours_Å": {"Hg–Sb": 2.91, "Ba–Sb": 3.38}, "neighbours": {"Ba1": "5 Sb (1 at 3.38, 2 at 3.48 and 2 at 3.52 Å), 4 Hg (2 at 3.53 and 2 at 3.94 Å) and 3 Ba (1 at 4.27 and 2 at 4.30 Å) [1 more Sb at 4.10 Å]", "Ba2": "5 Sb (2 at 3.44, 1 at 3.45 and 2 at 3.57 Å), 3 Hg (1 at 3.98 and 2 at 4.24 Å) and 1 Ba at 4.27 Å", "Hg": "4 Sb (2 at 2.91, 1 at 3.08 and 1 at 3.09 Å) and 5 Ba (2 at 3.53, 2 at 3.94 and 1 at 3.98 Å)", "Sb1": "2 Hg at 2.91 Å (115° apart) and 4 Ba (1 at 3.38, 2 at 3.44 and 1 at 3.45 Å) [1 more Ba at 4.10 Å]", "Sb2": "2 Hg at 3.08 and 3.09 Å (119° apart) and 6 Ba (2 at 3.48, 2 at 3.52 and 2 at 3.57 Å)"}, "lowest_mixture_of_other_formulas": [{"formula": "Ba11Hg6Sb12", "space_group": "C2/m", "share_of_atoms": 0.58, "formation_energy_eV_per_atom": -0.998, "structure_is_by_analogy": true}, {"formula": "BaHgSb", "space_group": "Imm2", "share_of_atoms": 0.24, "formation_energy_eV_per_atom": -0.879, "structure_is_by_analogy": true}, {"formula": "Ba5Sb4", "space_group": "Cmce", "share_of_atoms": 0.18, "formation_energy_eV_per_atom": -1.316, "structure_is_from": "the Materials Project"}], "energy_above_that_mixture_meV_per_atom": 8}, "structure": {"cell": {"a": 4.904, "b": 18.288, "c": 8.347}, "sites": [["Ba", "4a", 0, 0.0285, 0], ["Ba", "4a", 0, 0.207, 0.3305], ["Hg", "4a", 0, 0.4097, 0.1561], ["Sb", "4a", 0, 0.1685, 0.7349], ["Sb", "4a", 0, 0.4333, 0.7901]], "relaxed_in": "r²SCAN+rVV10", "before_relaxation": {"source": "a calculated one, made by putting other elements into a structure from the Materials Project or the Crystallography Open Database and relaxing it with the learned potential PET-OMat", "space_group": "Cmc2_1", "cell": {"a": 4.959, "b": 18.66, "c": 8.433}, "sites": [["Ba", "4a", 0, 0.0287, 0], ["Ba", "4a", 0, 0.2061, 0.3337], ["Hg", "4a", 0, 0.4093, 0.1549], ["Sb", "4a", 0, 0.1694, 0.7382], ["Sb", "4a", 0, 0.4332, 0.7914]]}}, "notes_on_the_results": {"notes": ["With a gap as narrow as this crystal's, r²SCAN+rVV10 can put the wrong valley lowest, as it does in Ge.", "The crystal lies 23 meV per atom above another structure of this formula, one built by analogy with a form of Ba₂HgBi₂, in space group Pbcm. That structure has a formation energy of −1.042 eV per atom and 37.5 Å³ per atom, and is listed with 20 atoms in its primitive cell. On its own mesh of k-points, that structure's gap is 0.4 eV in r²SCAN+rVV10 (a full calculation, which looks between those k-points, may find it up to 1 eV narrower, or closed).", "The relaxed crystal is itself among the listed phases, one from OQMD.", "No moments survive from a start with parallel spins.", "The band gap is direct, at Γ.", "In r²SCAN+rVV10, a gap as narrow as this crystal's is often half the real one, or less."], "on_the_method": {"known_error": "On compounds with a large volume per atom in our tests, it missed measured formation enthalpies by 0.06 eV per atom and volumes by 1.7% on average. Its competing phases and elements may have used any of our builds. Put on one zero, their energies agreed within 0.13 meV per atom in nine of ten, but about one magnetic run in fifty ended in another state."}}, "run_times": {"relaxation_and_ground_state": ["Our DFT code, r²SCAN+rVV10 single point, 5 runs (10 atoms): from 17 s (45 k-points) to 57 s (160 k-points) on 4 vCPUs (Intel Xeon), summing to 2.5 min.", "Our DFT code, r²SCAN+rVV10 relaxation, 2 runs (10 atoms): 15 s (144 k-points, 2 steps) and 20 s (48 k-points, 6 steps) on 16 vCPUs (Intel Xeon).", "Our DFT code, r²SCAN+rVV10 single point with band energies (10 atoms, 60 k-points, bands at 102 k-points): 26 s on 16 vCPUs (Intel Xeon).", "Our DFT code, r²SCAN+rVV10 single point with band energies, 2 runs (10 atoms, 60 k-points): 28 s (bands at 11 k-points) and 32 s (bands at 9 k-points) on 4 vCPUs (Intel Xeon).", "Our DFT code, r²SCAN+rVV10+SOC single point with band energies, 2 runs (10 atoms, 45 k-points): 29 s (bands at 10 k-points) and 49 s (with a search for the band edges over many further k-points) on 16 vCPUs (Intel Xeon).", "Together these used 51 vCPU-minutes."]}}